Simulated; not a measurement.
{"formula": "LaMgRh2", "space_group": "P4/mmm", "property": "electric field gradients and quadrupole couplings", "method": {"name": "r²SCAN", "program": "dft", "known_error": "In our tests on 74 crystals, 83 quadrupole couplings of various elements lay typically 10% from the measured ones, and within 25% four times in five, though small ones can be far off."}, "notes": ["The gradients are for atoms at rest. Vzz is the tensor's principal value of largest size. A coupling is the size of eQVzz/h, for the isotope's tabulated quadrupole moment Q (Stone, IAEA, INDC(NDS)-0833, 2021)."], "caution": "Some of these results are doubtful; see the notes after them.", "values": {"sites": {"La": {"Vzz_1e21_V_per_m2": 9.64, "asymmetry": 0.0, "Vzz_axis": "along c", "isotope": "139La", "quadrupole_coupling_size_MHz": 48.0, "highest_NQR_line_MHz": 10.3}, "Mg": {"Vzz_1e21_V_per_m2": -0.87, "asymmetry": 0.0, "isotope": "25Mg", "quadrupole_coupling_size_MHz": 4.19, "highest_NQR_line_MHz": 1.26}, "Rh": {"Vzz_1e21_V_per_m2": -9.07, "asymmetry": 0.43}}}, "structure": {"cell": {"a": 4.554, "c": 3.605}, "sites": [["La", "1a", 0, 0, 0], ["Mg", "1c", 0.5, 0.5, 0], ["Rh", "2e", 0, 0.5, 0.5]], "relaxed_in": "r²SCAN", "starting_structure": "a calculated one from the Alexandria database"}, "ground_state": {"method": "r²SCAN", "program": "dft", "energy_above_hull_meV_per_atom": 58, "magnetic_order": "none"}, "notes_on_the_results": {"notes": ["At Mg and Rh, a coarser mesh of k-points may change the gradient by up to a quarter, or by 0.04 × 10²¹ V/m² where it is small.", "The remaining notes are on the crystal's structure and ground state.", "Learned potentials relaxed some other structures of this formula and put them higher, and DFT didn't calculate them, so one may still be lower."]}, "run_times": {"this_property": ["r²SCAN single point with electric field gradients (4 atoms, 13,608 k-points): 16 s on 16 vCPUs (AMD EPYC).", "r²SCAN single point with electric field gradients (4 atoms, 5,070 k-points): 24 s on 4 vCPUs (AMD EPYC).", "Together these used 5.9 vCPU-minutes."]}}